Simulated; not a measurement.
{"formula": "Sr2La3NpN6", "space_group": "C2/m", "property": "effective masses", "method": {"name": "r²SCAN without spin–orbit coupling or phonons, as the bare bands' conductivity masses, averaged over each edge's carriers at 300 K", "program": "The DFT code and BoltzTraP2 26.3.1"}, "notes": ["A carrier's mass is the harmonic mean over directions.", "The distance to the next band is the least at one k-point, among the states within 0.1 eV of the edge.", "The moments are held in their order, which a real crystal may have lost at 300 K. Another order, even of nearly the same energy, can halve or double a heavy mass.", "In reality an actinide's 5f bands are much changed by spin–orbit coupling and by correlation, which are left out, so the figures for any edge that is made of them are only a rough guide.", "The remaining notes are on the crystal's structure and ground state.", "A partly filled 5f shell has several states in r²SCAN, and a calculation can end in one that is up to 0.1 eV per atom above the lowest, with another gap and another ranking of the magnetic orders.", "The ground state's moments on neptunium are the spins alone, without the orbital moments that spin–orbit coupling brings. The real moments on neptunium, and their order, may be quite different, or they may vanish.", "r²SCAN puts the filled 5f levels of neptunium too high and the empty ones too low, so the real gap may be much wider than r²SCAN's.", "r²SCAN can choose the wrong magnetic order, or give one to a crystal that really has none."], "caution": "Some of these results are doubtful; see the notes after them.", "structure": {"cell": {"a": 6.431, "b": 11.106, "c": 6.396, "beta": 109.94}, "sites": [["Sr", "4g", 0, 0.1663, 0], ["La", "2c", 0, 0, 0.5], ["La", "4h", 0, 0.3415, 0.5], ["Np", "2b", 0, 0.5, 0], ["N", "4i", 0.2787, 0, 0.2703], ["N", "8j", 0.2113, 0.362, 0.2286]], "relaxed_in": "r²SCAN", "starting_structure": "a calculated one from the Alexandria database"}, "values": {"electron_mass_mₑ": 0.65, "electron_masses_by_direction_mₑ": {"at 2° from [10−1]": 0.34, "at 3° from [101]": 0.7, "along b": 3.6}, "electron_density_of_states_mass_mₑ": 1.4, "effective_density_of_conduction_states_at_300_K_per_cm3": 4.3e+19, "distance_to_the_next_conduction_band_of_its_spin_eV": 0.48, "hole_mass_mₑ": 6.5, "hole_masses_by_direction_mₑ": {"along [10−1]": 3.5, "along [101]": 8.1, "along b": 19}, "hole_density_of_states_mass_mₑ": 7.8, "effective_density_of_valence_states_at_300_K_per_cm3": 5.4e+20, "distance_to_the_next_valence_band_of_its_spin_eV": 0.16}, "ground_state": {"method": "r²SCAN", "program": "dft", "energy_above_hull_meV_per_atom": 19, "magnetic_order": "antiferromagnetic", "kind_of_order_is_decided_in_this_method": false}, "notes_on_the_results": {"notes": ["The gap of these bands, 0.40 eV, is well under HSE06's, 1.39, so their edges may be other states than the real ones, or have other shapes.", "The magnetic cell is twice as large as the crystal's primitive cell. That folds the bands, so the next band can be the same one, brought from another wavevector.", "The remaining notes are on the crystal's structure and ground state.", "The magnetic order is undecided, since the lowest states are too close to rank with confidence.", "The gap depends on the order: in r²SCAN and on the same k-points, another state, with a net moment of 2.0 μB per formula unit, has a gap that is 0.22 eV narrower."], "on_the_method": {"known_error": "We have no test on magnets or on bands as narrow as its holes', whose masses depend strongly on the functional, and whose real carriers often hop as small polarons."}}, "run_times": {"this_property": ["r²SCAN single point with band energies, 6 runs (24 atoms, 96 k-points, spin-polarised): from 94 s (bands at 44 k-points) to 4.8 min (bands at 320 k-points) on 16 vCPUs (Intel Xeon), summing to 19 min.", "BoltzTraP2, band interpolation and Boltzmann transport (24 atoms, 8 bands, 587 irreducible k-points): 37 s on 4 vCPUs (AMD EPYC).", "Together these used 5.2 vCPU-hours."]}}